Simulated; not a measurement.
{"material": "A monolayer of NbOCl₂, of NbOI₂'s type, at +1% biaxial strain", "series": ["A monolayer of NbOCl₂: the biaxial strain changes"], "method": "Plane-wave PAW DFT in VASP, with static nuclei and a dipole correction, for a free-standing layer. It's relaxed in r²SCAN+rVV10 at 700 eV and 8×6 k-points, and everything is relaxed again in each of r²SCAN, PBEsol and LDA. The strain is from each method's own relaxed lattice (positive is tensile), and is held. No larger cell was tried, so an antipolar or other form could lie lower. HSE06 gives single points on the r²SCAN+rVV10 structures, at 450 eV and 6×4 k-points. Levels are generalised Kohn–Sham ones, on the mesh and the lines of symmetry, or for HSE06 on its mesh and at the main method's edges and valleys. Spin–orbit coupling is left out unless it's named, and starts with spin were tried in r²SCAN+rVV10. The layer's type of structure is assumed, and it may never have been made in that form. The polar form is tested by shaking it and relaxing it again without symmetry, in one cell. A reversal is the same in every cell, on the polar form's lattice. Its path is a climbing-image elastic band without symmetry, by way of the lowest of several forms that lie midway between the polarities. Any other of those that lies under that band's top gets a band too, and the lowest top, to within 1%, is the barrier. It's tested for a lower way beside it, by its curvatures or, if it's a midway form, by a shake. HSE06's barrier is only the highest of its energies at the summits and wells of r²SCAN+rVV10's path, and not its own saddle's. Real layers switch by nuclei and moving walls, so the barrier gives no coercive field or Curie temperature. The FFT grids are set by hand, so that compared runs share them, and VASP warns wherever one is under its accurate size.", "definitions": "The layer has metal–oxygen chains along x, which halogens bridge along y, in a rectangular cell of 8 atoms. Its polar shift is the metals' along x, from midway between their oxygens. The pairing is the difference between the long and short metal–metal distances along y. The polarisation is the dipole per area, from Berry phases on the straight way from no shift, and the effective charge is a metal's share of that dipole over the shift. The barrier is the top of the path over the polar form, with that form's lattice held.", "known_errors": ["Against measurements, r²SCAN+rVV10's mean absolute error, as a share of their mean, is 0.4% for lattice constants (16 values; 8% in changes between like cases, with 15 of 16 the right way; mark met); 21% for polar displacements in the types of NbOI₂ and CuInP₂S₆ (8 values, mostly too low; 33% in changes between like cases, with 5 of 5 the right way; mark missed); 5% for the metals' pairing in NbOI₂'s type (3 values, mostly too high; 16% in changes between like cases, with 3 of 3 the right way; mark met); and it's right on whether one cell is polar, antipolar or centred for 17 of 17 compounds (mark met). The marks are our own, and were set beforehand. Nearly all those measurements are of bulk crystals, and some at room temperature. They don't include the lattices of SnS, SnSe, GeS or GeSe, on which the methods differ far more.", "Polarisations and barriers weren't checked against measurements. In an early sample of these monolayers, r²SCAN+rVV10's barriers differ from the RPA's by 4.6% (4 cases, mostly above, and 8% at worst). A barrier depends steeply on the lattice. Repeats with other shakes and four times the search found no lower form, and moved the relaxed barriers by up to 0.2 meV a cell in SnS, GeSe and In₂Se₃, and 2.5 meV (0.9%) in CuInP₂S₆.", "In an early sample, Quantum ESPRESSO differs from VASP by 0.1% (2 cases, mostly below, and 0.8% at worst) in the polarisation, and 3.0% (2 cases, and 47% at worst) in the barrier. Each such percentage is the sum of the differences' sizes over the sum of the values'. A later case can differ by more than the sample's worst.", "Band edges and gaps weren't checked against measurements. These methods' gaps, HSE06's included, are usually under a free layer's quasiparticle gap."], "verdict": {"r²SCAN+rVV10": "The polar form is a local minimum.", "r²SCAN": "The polar form is a local minimum.", "PBEsol": "The polar form is a local minimum.", "LDA": "The polar form is a local minimum.", "methods_agree_on_whether_it_has_a_stable_polar_form": "yes"}, "form_relaxed_from_a_polar_start": {"r²SCAN+rVV10": {"lattice_A": [3.904, 6.747], "thickness_A": 3.89, "polar_shift_A": 0.15, "pairing_A": 0.853}, "r²SCAN": {"lattice_A": [3.92, 6.78], "thickness_A": 3.88, "polar_shift_A": 0.164, "pairing_A": 0.865}, "PBEsol": {"lattice_A": [3.907, 6.717], "thickness_A": 3.85, "polar_shift_A": 0.148, "pairing_A": 0.824}, "LDA": {"lattice_A": [3.859, 6.656], "thickness_A": 3.83, "polar_shift_A": 0.104, "pairing_A": 0.804}, "r²SCAN+rVV10_bonds_A": ["Nb: 1 O at 1.80, 1 O at 2.10, 2 Cl at 2.44, 2 Cl at 2.53"], "tension_along_x_and_y_N_per_m": {"r²SCAN+rVV10": [1.14, 0.78], "r²SCAN": [1.07, 0.78], "PBEsol": [1.08, 0.72], "LDA": [1.28, 0.72]}, "polarisation_pC_per_m": {"r²SCAN+rVV10": 173.0, "r²SCAN": 184.0, "PBEsol": 175.0, "LDA": 132.0, "HSE06": 169.0}, "effective_charge_e": {"r²SCAN+rVV10": 9.5, "r²SCAN": 9.3, "PBEsol": 9.7, "LDA": 10.3, "HSE06": 9.2}, "gap_eV": {"r²SCAN+rVV10": 1.154, "r²SCAN": 1.176, "PBEsol": 0.868, "PBEsol with spin–orbit coupling": 0.865, "LDA": 0.727, "HSE06": 1.922}, "valence_and_conduction_edges_against_the_vacuum_above_eV": {"r²SCAN+rVV10": [-6.254, -5.1], "r²SCAN": [-6.231, -5.055], "PBEsol": [-5.932, -5.064], "PBEsol with spin–orbit coupling": [-5.932, -5.066], "LDA": [-6.118, -5.39], "HSE06": [-6.726, -4.805]}, "their_places": {"r²SCAN+rVV10": ["X", "Y"], "PBEsol with spin–orbit coupling": ["0.58 of the way from X to S", "Y"], "HSE06": ["X", "Y"]}}, "other_forms'_energies_on_that_lattice_meV_per_cell": {"with no polar shift": {"r²SCAN+rVV10": 86.27, "r²SCAN": 115.27, "PBEsol": 81.91, "LDA": 23.98, "HSE06": 147.62}, "with the cell's two metals shifted opposite ways": {"r²SCAN+rVV10": 11.78, "r²SCAN": 12.85, "PBEsol": 11.42, "LDA": 6.52}}, "reversal_with_the_lattice_held": {"barrier_meV_per_cell": {"r²SCAN+rVV10": 45.26, "r²SCAN": 59.52, "PBEsol": 43.04, "LDA": 13.61, "HSE06": 76.27}, "methods_agree_that_the_top_is_above_the_polar_form": "yes", "route": {"r²SCAN+rVV10": "By the form with the cell's two metals shifted opposite ways, with a top on each side of that.", "r²SCAN": "By the form with the cell's two metals shifted opposite ways, with a top on each side of that.", "PBEsol": "By the form with the cell's two metals shifted opposite ways, with a top on each side of that.", "LDA": "By the form with the cell's two metals shifted opposite ways, with a top on each side of that."}, "r²SCAN+rVV10_path": {"note": "The second half is the first one's image.", "distance_over_all_atoms_A": [0.0, 0.04, 0.11, 0.17, 0.25, 0.33], "energy_meV_per_cell": [0.0, 4.7, 29.0, 45.3, 21.0, 11.8], "polar_shift_A": [0.15, 0.14, 0.11, 0.07, 0.02, 0.0], "bonds_at_the_top_A": ["Nb: 1 O at 1.80, 1 O at 2.10, 2 Cl at 2.44, 2 Cl at 2.53", "Nb: 1 O at 1.94, 1 O at 1.96, 2 Cl at 2.44, 2 Cl at 2.53"], "largest_force_left_at_the_top_eV_per_A": 0.019}}, "r²SCAN+rVV10_structure_relaxed_from_a_polar_start": {"cell_A": [[3.9042, 0.0, 0.0], [0.0, 6.747, 0.0], [0.0, 0.0, 18.0]], "fractional_positions": {"Nb": "0.0454 0.7816 0.5000; 0.0454 0.2184 0.5000", "O": "0.5069 0.7748 0.5000; 0.5069 0.2252 0.5000", "Cl": "0.0032 0.0000 0.6080; 0.0032 0.0000 0.3920; 0.9954 0.5000 0.5923; 0.9954 0.5000 0.4077"}}, "run_times": ["r²SCAN+rVV10 relaxation in VASP, 5 runs (8 atoms): 352 to 4,011 s each on 16 vCPUs (AMD EPYC).", "r²SCAN+rVV10 single point and bands in VASP (8 atoms): 499 s on 32 vCPUs (AMD EPYC).", "r²SCAN+rVV10 relaxation in VASP, 3 runs (8 atoms): 490 to 1,721 s each on 32 vCPUs (AMD EPYC).", "r²SCAN+rVV10 elastic band in VASP, 3 runs (8 atoms): 1,833 to 3,019 s each on 32 vCPUs (AMD EPYC).", "r²SCAN+rVV10 Berry phases in VASP (8 atoms): 1,177 s on 32 vCPUs (AMD EPYC).", "r²SCAN relaxation in VASP, 3 runs (8 atoms): 401 to 1,886 s each on 16 vCPUs (AMD EPYC).", "r²SCAN single point and bands in VASP (8 atoms): 494 s on 32 vCPUs (AMD EPYC).", "r²SCAN relaxation in VASP, 3 runs (8 atoms): 534 to 1,604 s each on 32 vCPUs (AMD EPYC, Intel Xeon).", "r²SCAN elastic band in VASP, 2 runs (8 atoms): 2,091 to 2,668 s each on 32 vCPUs (Intel Xeon).", "r²SCAN Berry phases in VASP (8 atoms): 1,002 s on 32 vCPUs (Intel Xeon).", "PBEsol relaxation in VASP, 6 runs (8 atoms): 404 to 1,053 s each on 16 vCPUs (AMD EPYC).", "PBEsol single point and bands in VASP (8 atoms): 314 s on 16 vCPUs (Intel Xeon).", "PBEsol single point and bands with spin–orbit coupling in VASP (8 atoms): 1,212 s on 32 vCPUs (AMD EPYC).", "PBEsol elastic band in VASP (8 atoms): 2,015 s on 32 vCPUs (AMD EPYC).", "PBEsol Berry phases in VASP (8 atoms): 717 s on 32 vCPUs (AMD EPYC).", "LDA relaxation in VASP, 6 runs (8 atoms): 238 to 1,152 s each on 16 vCPUs (AMD EPYC, Intel Xeon).", "LDA single point and bands in VASP (8 atoms): 632 s on 16 vCPUs (Intel Xeon).", "LDA elastic band in VASP, 2 runs (8 atoms): 1,821 to 1,851 s each on 32 vCPUs (AMD EPYC, Intel Xeon).", "LDA Berry phases in VASP (8 atoms): 656 s on 32 vCPUs (AMD EPYC).", "HSE06 single point in VASP, 4 runs (8 atoms): 736 to 1,284 s each on 32 vCPUs (AMD EPYC, Intel Xeon).", "r²SCAN+rVV10 single points with spin in VASP (8 atoms): 773 s on 32 vCPUs (AMD EPYC).", "r²SCAN+rVV10 single points with spin in VASP (8 atoms): 1,292 s on 16 vCPUs (AMD EPYC).", "HSE06 Berry phases in VASP (8 atoms): 2,579 s on 16 vCPUs (AMD EPYC)."]}